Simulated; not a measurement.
{"formula": "Eu3Al2P4", "space_group": "C2/c", "property": "surface energy and work function", "of": {"face": "(1 1 0)", "termination": "AlP, with Eu at 0.16 Å beneath it as cut"}, "method": {"name": "r²SCAN on a slab", "program": "dft", "known_error": "In our r²SCAN tests on four faces of Fe and Ni, work functions were 0.25 to 1.0 eV too low, and Fe's mean surface energy matched measurement; other magnets' are untested."}, "notes": ["The slab was started in the crystal's magnetic order, and no other was tried at the face.", "The surface stress is rough: in our test on one face of a metal, it went from 0.8 to 1.9 N/m with the mesh and the thickness.", "The moments are sizes, for each element's outermost atoms, however deep those lie. Each is within a sphere whose radius is about 0.4 of its atom's shortest bond, so a change in that bond at the face changes the value by that alone.", "The cut breaks 11.2 Eu–P (2.93 to 2.98 Å), 3.7 Al–P (2.43 Å), 3.7 Eu–Al (3.45 Å) and 3.7 Eu–Eu (3.82 Å) bonds per nm², for the two new faces together.", "The slab is bare and stoichiometric. A learned potential (PET-OMat) chose its cut and starting positions, from which r²SCAN relaxed it. A reconstruction may have been missed, and no other thickness was tried.", "The remaining notes are on the crystal's structure and ground state.", "r²SCAN can make the volume of a compound of divalent Eu 5% too small.", "r²SCAN can choose the wrong magnetic order in a metal."], "caution": "The crystal's structure or ground state is in some doubt; see the notes after the results.", "values": {"surface_energy_J_per_m2": 0.88, "work_function_eV": 2.89, "tensile_surface_stress_averaged_over_directions_N_per_m": 0.8, "outer_atoms_move_out_from_slab_middle_A": {"Al": -0.44, "P": 0.16}, "moment_within_spheres_of_topmost_atoms_μB": {"Eu": 6.84}, "their_moment_within_spheres_in_the_crystal_μB": {"Eu": 6.77}}, "structure": {"cell": {"a": 12.925, "b": 10.024, "c": 6.542, "beta": 90.12}, "sites": [["Eu", "4e", 0, 0.098, 0.25], ["Eu", "8f", 0.1204, 0.3708, 0.5351], ["Al", "8f", 0.2047, 0.1242, 0.9149], ["P", "8f", 0.1156, 0.3249, 0.025], ["P", "8f", 0.1584, 0.0827, 0.5698]], "relaxed_in": "r²SCAN", "starting_structure": "a calculated one from the Materials Project", "slab": {"atoms": 36, "thickness_A": 15.8, "surface_cell": {"a": 6.54, "b": 8.18, "gamma": 89.9}}}, "ground_state": {"method": "r²SCAN", "program": "dft", "energy_above_hull_meV_per_atom": 0, "magnetic_order": "ferromagnetic"}, "notes_on_the_results": {"notes": ["The slab has a gap of 0.17 eV, at whose middle the Fermi level is taken.", "Another cut of this face gives 0.91 J/m².", "The remaining notes are on the crystal's structure and ground state.", "r²SCAN puts europium's filled 4f states too high, which often closes a gap, and then makes its magnetic order unreliable. In that functional the crystal's electrons nearly fill whole bands, so the real one may well be a semiconductor."]}, "run_times": {"this_property": ["The learned potential PET-OMat, first guess at the structure, which DFT may not use (18 atoms): 10 s on 4 vCPUs (AMD EPYC).", "The learned potential PET-OMat, screening and relaxations of candidate slabs, 3 runs (at most 96 atoms): from 69 s (1 face) to 4.2 min (14 faces) on 16 vCPUs (AMD EPYC), summing to 6.8 min.", "r²SCAN relaxation in a fixed cell, 5 runs (spin-polarised, cell with vacuum): from 1.9 min (36 atoms, 30 k-points, 4 steps) to 11 min (72 atoms, 15 k-points, 6 steps) on 16 vCPUs (AMD EPYC), summing to 23 min.", "r²SCAN single point, 9 runs (spin-polarised): from 81 s (18 atoms, 490 k-points) to 9.3 min (72 atoms, 28 k-points, cell with vacuum) on 16 vCPUs (AMD EPYC), summing to 34 min.", "r²SCAN single point with band energies, 3 runs (spin-polarised, cell with vacuum): from 2.5 min (36 atoms, 63 k-points, bands at 20 k-points) to 14 min (72 atoms, 28 k-points, bands at 17 k-points) on 16 vCPUs (AMD EPYC), summing to 24 min.", "Together these used 23 vCPU-hours.", "These runs were for 5 cuts of its faces together."]}}